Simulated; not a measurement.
{"step": "CH3CH(CH3)OH* → CH3CH(CH2)OH* + H*", "covered_by": "(Cp)*, 4 in the cell, or 2.3 a nm²", "abbreviations": {"Cp": "cyclopentadienyl, C5H5"}, "face": "Mo(110)", "about": "Part of a network of reactions for the thermal atomic layer deposition of Mo on itself. The slab was cut from the crystal at rev-vdW-DF2's lattice (a = 3.149 Å), and is 6.7 Å thick, with its lowest 50% of atoms held. In rev-vdW-DF2's tests of this slab with Cl, CO and an adatom, a finer k-mesh than the energies' moved an energy of adsorption by up to 0.03 eV (1.5%), a wider cell (where the site was the same) by 0.02 eV (0.8%), and more held layers by 0.02 eV (0.9%), where the percentages are of those energies' mean size. ", "method": "Plane-wave PAW DFT in our DFT code. rev-vdW-DF2 made the structures and vibrations, from starts that learned potentials proposed, and r²SCAN+rVV10, optB88-vdW and RPBE are single points on those structures. optB88-vdW is close kin to rev-vdW-DF2, so their agreement shows little. RPBE has no dispersion, so it binds large fragments too weakly, to the slab and to each other. A star marks what is adsorbed. Energies are electronic, with no zero-point energy unless they say so. PET-MAD ran with D3 dispersion. The slab is Mo100, with its lowest 50 atoms held, in a cell of 1.75 nm² by 25 Å, with a dipole correction. Its k-mesh is 2×2 shifted for structures and 3×3 for energies, which are extrapolated from a Gaussian smearing of 0.2 eV. Each energy had a search for lower electronic states. rev-vdW-DF2's also tested for a magnet, and the other methods have spin only where it found one. In a bond or a structure the slab's atoms are marked (s) and the layer's (l), and z is from the slab's highest atom under the layer alone. Atoms count as bonded within 1.22 times the sum of their covalent radii plus 0.1 Å, and hollows of different stacking aren't told apart. Wavenumbers are with the slab held still, so by the reduced mass the stretch of a bond to one of its atoms is too low, by up to about half where that atom is much the lighter. The layer is held still too, so the stretch of a heavy atom's bond to one of its light atoms can be several times too low. The layer's copies are spectators, and whatever the equation names is added to them. Every structure has that same count, which stay whole on the slab but are arranged anew, and its energy is taken against the layer alone, as its own search arranged it, which needn't be the lowest way. What is added can squeeze the spectators into the rest of a small cell, which can cost more than on a wide face at this coverage. Only a metal atom that is added, bare or in a complex, may bond to spectators, and not if one of its ligands is their like. Any other bond to one counts as another species, and so as another step. Whether such a layer would form, or last at a process's temperature, isn't tested here. Each reactant and product is at its lowest found, in a cell of its own with the whole layer.", "the_layer_alone_in_rev-vdW-DF2": {"copies_by_their_bonds": {"C to 1 Mo; C to 2 Mo (×4)": 4}}, "search": "The learned potential PET-MAD began 18 scans and 40 guesses with the bonds half made, tried tops in 64 further arrangements of the spectators, and refined the lowest. DFT tried 3 of its lowest paths, and a lower one may exist. Moves between sites, of the spectators too, are taken to be faster than the step.", "known_errors": ["Against 15 barriers of small molecules on Ru, Rh, Ir and NiAl, derived from measurements (three are those of functionals that match molecular beams, one of them RPBE), the mean absolute error was 0.41 eV (46% of the mean size) in rev-vdW-DF2, 0.50 (55%) in r²SCAN+rVV10, 0.35 (39%) in optB88-vdW and 0.16 (18%) in RPBE. On average rev-vdW-DF2 put the 7 from the gas 0.56 eV (77%) too low, the 5 splittings on the surface 0.29 eV (31%) too low and the 3 recombinations 0.28 eV (22%) too high. In rev-vdW-DF2, 29 differences between them of over 0.2 eV (0.87 on average) were 58% off, and 86% had the right sign. So rev-vdW-DF2 missed our pass mark (0.2 eV and 25%, with differences under 50% off and 85% right in sign). RPBE met it. Trends between faces are barely tested. No measured case had a halogen, a precursor or a large ligand, or was on Mo or a silicide.", "That check is of clean faces. Among spectators only two values were checked, water's binding among O on Ru and CO's barrier to burning among O on Rh (with 0.44 of a layer, against the measured 0.5), and the mean absolute error was 0.18 eV (20% of the mean size) in rev-vdW-DF2, 0.33 (37%) in r²SCAN+rVV10, 0.18 (21%) in optB88-vdW and 0.27 (30%) in RPBE. These are too few for a pass.", "A lower arrangement may exist. A fragment that is no step's reactant has seldom had such a start.", "Of 161 random states and tops on covered faces, a search twice as long from another seed found one lower by over 0.1 eV for 29 (18%), by 1.12 eV at most, and only a higher one for 25. It found one for 1 of the 2 that had none.", "In 14 random cases with no spin in the narrower cells, VASP's r²SCAN+rVV10 gave the saddles' heights over their two ends within 0.008 eV of this program's on average (1.0% of their mean size), and 0.04 eV at worst."], "outcome": "The top is a saddle that was converged on DFT's forces, with a negative curvature along its mode. DFT relaxations from its two sides gave the structures before and after it. Those could stop at 0.05 eV/Å, so either may be a shelf and no true minimum.", "top_above_the_reactants_eV": {"covered": {"rev-vdW-DF2": 0.74, "r²SCAN+rVV10": 0.77, "optB88-vdW": 0.81, "RPBE": 0.88, "range": "0.14 eV, 18% of their mean size (0.07 eV without RPBE)"}, "clean": {"rev-vdW-DF2": 0.69, "r²SCAN+rVV10": 0.69, "optB88-vdW": 0.77, "RPBE": 0.97}}, "top_above_the_free_molecule_eV": {"covered": {"rev-vdW-DF2": -0.07, "r²SCAN+rVV10": -0.19, "optB88-vdW": -0.08, "RPBE": 1.41, "range": "1.60 eV, 366% of their mean size (0.12 eV without RPBE)", "signs": "differ, but only by RPBE's"}, "clean": {"rev-vdW-DF2": -0.34, "r²SCAN+rVV10": -0.5, "optB88-vdW": -0.31, "RPBE": 0.84}}, "rise_of_the_top_from_the_clean_face_eV": {"rev-vdW-DF2": 0.27, "r²SCAN+rVV10": 0.31, "optB88-vdW": 0.23, "RPBE": 0.57, "range": "0.34 eV, 99% of their mean size (0.08 eV without RPBE)", "signs": "agree"}, "rates": {"about": "By transition-state theory, at kT/h over the highest in free energy of the top and the two sides, with no tunnelling, diffusion or count of equivalent paths. Where two fragments meet, a constant is per site, and is to be multiplied by both coverages. The adsorbate's atoms vibrate harmonically on a rigid slab, with imaginary modes and those under 50 cm⁻¹ raised to that, which understates the entropy of what is loosely bound. They leave out the layer's own vibrations and the entropy of its arrangements. The products apart have no energy here, so no rise to them is counted.", "°C": [200, 300, 400], "forward": {"rev-vdW-DF2_zero_point_change_to_the_top_eV": -0.17, "rev-vdW-DF2_prefactor_over_the_top_at_300_°C_per_s": "3.5e+12", "log10_rate_constant_per_s": {"rev-vdW-DF2": [6.4, 7.5, 8.3], "r²SCAN+rVV10": [6.1, 7.3, 8.1], "optB88-vdW": [5.7, 6.9, 7.8], "RPBE": [4.9, 6.3, 7.3], "range": [1.5, 1.2, 1.0], "range_without_RPBE": [0.7, 0.6, 0.5]}}, "from_the_gas": {"about": "Of an ideal gas that is trapped at every collision, and then either leaves or takes this step, on 15 sites a nm². It assumes a free way to where the path begins, which may be a ready hole in the layer, so the real chance may be orders of magnitude lower.", "collisions_per_site_and_s_at_10_Pa": [10000.0, 9500.0, 8700.0], "log10_chance_per_collision_if_the_way_in_is_free": {"rev-vdW-DF2": [-2.9, -3.1, -3.2], "r²SCAN+rVV10": [-1.6, -2.0, -2.3], "optB88-vdW": [-2.8, -3.0, -3.1], "RPBE": [-18.6, -16.1, -14.3], "range": [17.0, 14.1, 12.0], "range_without_RPBE": [1.3, 1.1, 0.9]}}}, "in_rev-vdW-DF2": {"apart": {"CH3CH(CH3)OH*": "O to 2 Mo", "H*": "H to 3 Mo"}, "along_the_path": {"before": {"eV_against_the_top_on_the_structures_mesh": -0.65, "parting_C1–H3_Å": 1.11, "bonded": "O to 1 Mo"}, "top": {"eV_against_the_top_on_the_structures_mesh": 0.0, "parting_C1–H3_Å": 1.48, "bonded": "C to 1 Mo; H to 1 Mo; O to 1 Mo"}, "after": {"eV_against_the_top_on_the_structures_mesh": -0.83, "parting_C1–H3_Å": 2.51, "bonded": "C to 1 Mo; H to 3 Mo; O to 1 Mo"}}, "at_the_top": {"bonds_to_the_slab_Å": {"C1–Mo(s)": [2.43], "H3–Mo(s)": [1.81], "O11–Mo(s)": [2.29]}, "own_bonds_Å": {"C1–C5": 1.51, "C5–C7": 1.52, "C5–O11": 1.47}, "bader_charge_e": -0.41, "bader_charges_e": {"C1": -0.21, "C5": 0.43, "C7": 0.02, "O11": -1.08}, "work_function_eV": {"the_layer_alone": 3.47, "with_it": 3.32}, "wavenumbers_cm-1": "1046i 52 95 143 176 199 219 249 382 428 441 463 531 739 801 895 941 1000 1038 1100 1131 1227 1295 1339 1358 1373 1436 1438 1686 2875 2901 2935 2966 2999 3018 3526", "to_the_nearest_spectators_Å": ["H12–H(l) 1.93", "H4–H(l) 2.31", "O11–H(l) 2.46"], "structure_Å": "C1 0.00 0.00 2.39; H2 -0.15 1.09 2.46; H3 -0.11 -1.01 1.32; H4 -0.80 -0.48 2.99; C5 1.35 -0.38 2.96; H6 1.54 -1.46 2.77; C7 1.55 -0.06 4.43; H8 2.55 -0.36 4.77; H9 1.42 1.02 4.61; H10 0.80 -0.59 5.03; O11 2.43 0.26 2.19; H12 2.41 1.22 2.37; Mo(s) -0.26 0.21 -0.01; Mo(s) 2.49 0.23 -0.10; H(l) 3.25 2.92 2.74; H(l) -2.77 -1.58 2.54; H(l) 4.04 -1.57 2.46"}}, "notes": ["Some of the clean face's values are from a cell of another width.", "In RPBE the reactant lies above the free molecule at this structure, so barriers and rates from that state mean little there."], "doubts": ["The barrier to getting through the layer from the gas has no estimate here, and may be what limits this step."], "run_times": ["a search for a fragment's layers with the learned potential PET-MAD (190 atoms): 2,971 s on 16 vCPUs (AMD EPYC).", "anneals by molecular dynamics, and relaxations with a learned potential, and not DFT (140 atoms): 164 s on one shared H100.", "relaxations with a learned potential, and not DFT (140 atoms): 1 s on one shared H100.", "rev-vdW-DF2 relaxation of a slab in our DFT code, 4 runs (140 atoms): 162 to 389 s each on 16 vCPUs (AMD EPYC).", "rev-vdW-DF2 single point on a slab in our DFT code, with a search for lower electronic states, 3 runs (140 to 152 atoms): 88 to 2,755 s each on 16 vCPUs (AMD EPYC, Intel Xeon).", "a search for a fragment's poses with the learned potential PET-MAD (112 atoms): 596 s on 16 vCPUs (AMD EPYC).", "a search for a step's saddles with the learned potential PET-MAD, 2 runs (112 to 152 atoms): 907 to 1,455 s each on 16 vCPUs (Intel Xeon).", "a search for a fragment's poses among spectators with the learned potential PET-MAD (152 atoms): 1,218 s on 16 vCPUs (Intel Xeon).", "rev-vdW-DF2 search for a saddle and its ends in our DFT code, with the learned potential PET-MAD choosing the steps (152 atoms): 3,533 s on 16 vCPUs (AMD EPYC).", "r²SCAN+rVV10 single point on a slab in our DFT code, with a search for lower electronic states, 2 runs (140 to 152 atoms): 330 to 349 s each on 16 vCPUs (AMD EPYC).", "optB88-vdW single point on a slab in our DFT code, with a search for lower electronic states, 2 runs (140 to 152 atoms): 108 to 137 s each on 16 vCPUs (AMD EPYC).", "RPBE single point on a slab in our DFT code, with a search for lower electronic states, 2 runs (140 to 152 atoms): 78 to 135 s each on 16 vCPUs (AMD EPYC).", "rev-vdW-DF2 force constants of an adsorbate by finite differences in our DFT code, 2 runs (152 atoms): 1,942 to 2,175 s each on 16 vCPUs (AMD EPYC, Intel Xeon)."]}